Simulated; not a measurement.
{"formula": "Rb6CaCl8", "space_group": "R-3", "property": "relaxed structure and formation energy", "method": {"name": "r²SCAN+rVV10", "program": "dft"}, "notes": ["A learned potential took the relaxation's first steps, and DFT finished it. No distortion of lower symmetry was looked for, except any that an order of spins or orbitals brings, so the crystal may be unstable against one.", "The hull is built from a list of measured and predicted phases of these elements, in the same method. Most of those were relaxed by a learned potential and then loosely by DFT, which in a few left the potential's cell as it was.", "A label such as Cl1 counts that element's sites, in the structure's order.", "The formation energy is relative to bcc Rb, fcc Ca and Cl₂ molecules.", "Our list of phases has no other structure of this formula, so none was compared.", "The gap of a halide in r²SCAN+rVV10 is typically 25 to 35% too narrow, by our tests."], "values": {"formation_energy_eV_per_atom": -2.383, "energy_above_hull_meV_per_atom": 26, "cohesive_energy_eV_per_atom": 3.56, "band_gap_eV": 5.39, "gap_is_direct": false, "least_direct_gap_eV": 5.41, "density_g_per_cm3": 2.86, "volume_Å3_per_atom": 32.36, "magnetic_order": "none", "dimensions_of_bonding": 3, "is_polar": false, "nearest_neighbours_Å": {"Ca–Cl": 2.74, "Rb–Cl": 3.25}, "neighbours": {"Rb": "7 Cl at 3.25 to 3.44 Å", "Ca": "6 Cl at 2.74 Å [CaCl₆ octahedron]", "Cl1": "6 Rb (3 at 3.25 and 3 at 3.31 Å)", "Cl2": "1 Ca at 2.74 Å and 5 Rb at 3.26 to 3.44 Å"}, "shortest_distances_of_other_pairs_Å": {"Rb–Rb": 3.63}, "lowest_mixture_of_other_formulas": [{"formula": "Rb4CaCl6", "space_group": "R-3c", "share_of_atoms": 0.733, "formation_energy_eV_per_atom": -2.455, "structure_is_from": "Alexandria"}, {"formula": "RbCl", "space_group": "Pm-3m", "share_of_atoms": 0.267, "formation_energy_eV_per_atom": -2.282, "structure_is_from": "the Materials Project"}], "energy_above_that_mixture_meV_per_atom": 26}, "structure": {"cell": {"a": 9.436, "c": 18.883}, "sites": [["Rb", "18f", 0.0177, 0.4086, 0.9183], ["Ca", "3a", 0, 0, 0], ["Cl", "6c", 0, 0, 0.3439], ["Cl", "18f", 0.0084, 0.2441, 0.0821]], "relaxed_in": "r²SCAN+rVV10", "before_relaxation": {"source": "a calculated one from the Alexandria database", "space_group": "R-3", "cell": {"a": 9.675, "c": 19.362}, "sites": [["Rb", "18f", 0.0204, 0.4061, 0.9183], ["Ca", "3a", 0, 0, 0], ["Cl", "6c", 0, 0, 0.3423], ["Cl", "18f", 0.011, 0.2416, 0.0818]]}}, "notes_on_the_results": {"notes": ["The RbCl in the mixture lies 5 meV per atom below its usual form, which is in space group Fm-3m (COD 9009736).", "The relaxed crystal is itself among the listed phases, one from Alexandria.", "No moments survive from a start with parallel spins.", "The band gap is indirect, from the zone-boundary point k = (0, 0, 1.5) to Γ. The least direct gap lies at Γ. Here k is in the reciprocal axes of the conventional cell."], "on_the_method": {"known_error": "On compounds with a large volume per atom in our tests, it missed measured formation enthalpies by 0.06 eV per atom and volumes by 1.7% on average. Its competing phases and elements may have used any of our builds. Put on one zero, their energies agreed within 0.13 meV per atom in nine of ten, but about one magnetic run in fifty ended in another state."}}, "run_times": {"relaxation_and_ground_state": ["The learned potential PET-MAD, first guess at the structure, which DFT may not use (15 atoms): 12 s on 4 vCPUs (AMD EPYC).", "r²SCAN+rVV10 single point (15 atoms, 3×3×3 k-mesh, spin-polarised): 17 s on 4 vCPUs (Intel Xeon).", "r²SCAN+rVV10 single point (15 atoms, 80 k-points): 7 s on 16 vCPUs (Intel Xeon).", "r²SCAN+rVV10 relaxation (15 atoms, 3×3×3 k-mesh, 5 steps): 6 s on 16 vCPUs (Intel Xeon).", "r²SCAN+rVV10 single point with band energies, 2 runs (15 atoms, 3×3×3 k-mesh): 9 s (bands at 43 k-points) and 10 s (bands at 21 k-points) on 16 vCPUs (Intel Xeon).", "Together these used 10 vCPU-minutes."]}}